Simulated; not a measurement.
{"formula": "In5Ga7", "space_group": "P1", "property": "band gap", "method": {"name": "HSE06, without phonons or spin–orbit coupling", "program": "dft", "known_error": "In our tests HSE06 closed several narrow gaps, of up to 0.3 eV, and an optical one of 0.75 eV. A zero can also be false where the real crystal has a lower symmetry."}, "caution": "The crystal's structure or ground state is in some doubt; see the notes after the results.", "values": {"band_gap_eV": 0.0, "band_gap_with_spin_orbit_eV": null}, "structure": {"cell": {"a": 4.255, "b": 8.684, "c": 8.59, "alpha": 118.66, "beta": 101.36, "gamma": 96.02}, "sites": [["In", "1a", 0, 0, 0], ["In", "1a", 0.23, 0.8426, 0.2605], ["In", "1a", 0.4334, 0.3821, 1.0886], ["In", "1a", 0.7216, 1.2017, 0.3331], ["In", "1a", 0.7622, 0.7991, 0.5353], ["Ga", "1a", -0.0126, 0.4515, 0.8083], ["Ga", "1a", 0.1383, 0.1308, 0.6019], ["Ga", "1a", 0.3382, 0.7767, 0.7596], ["Ga", "1a", 0.4114, 0.4285, 0.5971], ["Ga", "1a", 0.6069, 0.6627, 0.9819], ["Ga", "1a", 0.7013, 0.1553, 0.8004], ["Ga", "1a", 1.1242, 0.5388, 0.3761]], "relaxed_in": "r²SCAN", "starting_structure": "a calculated one from the Alexandria database"}, "ground_state": {"method": "r²SCAN", "program": "dft", "energy_above_hull_meV_per_atom": 64, "band_gap_eV": 0.0, "magnetic_order": "none"}, "notes_on_the_results": {"notes": ["HSE06 with spin–orbit coupling wasn't run, since so plain a metal would have no gap with it either.", "The remaining notes are on the crystal's structure and ground state.", "The crystal's relaxation moved far from the starting structure.", "Started from a learned potential's guess instead, DFT relaxes the crystal into another form, with space group P1 and 22.47 Å³ per atom, which is 8 meV per atom lower.", "Another structure of this formula, one from Alexandria in space group P1 too but with its atoms arranged differently, lies 11 meV per atom below the crystal."]}, "run_times": {"this_property": ["HSE06 single point with band energies (12 atoms, 63 k-points, bands at 18 k-points): 57 s on 16 vCPUs (AMD EPYC)."]}}